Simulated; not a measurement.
{"formula": "Rb2HfTeS2", "space_group": "Cmcm", "property": "relaxed structure and formation energy", "method": {"name": "r²SCAN+rVV10", "program": "dft"}, "notes": ["A learned potential took the relaxation's first steps, and DFT finished it. No distortion of lower symmetry was looked for, except any that an order of spins or orbitals brings, so the crystal may be unstable against one.", "The values with spin–orbit coupling rest on a further run, with no atom moved. All the others leave it out.", "The hull is built from a list of measured and predicted phases of these elements, in the same method. Most of those were relaxed by a learned potential and then loosely by DFT, which in a few left the potential's cell as it was.", "In our tests the cohesive energies of 22 transition metals missed by 0.4 eV per atom on average, and a compound carries its elements' errors in proportion.", "The formation energy is relative to bcc Rb, hcp Hf, trigonal Te and orthorhombic S₈.", "Our list of phases has no other structure of this formula, so none was compared.", "The gap in r²SCAN+rVV10 is typically 20 to 30% too narrow, by our tests."], "values": {"formation_energy_eV_per_atom": -1.602, "energy_above_hull_meV_per_atom": 0, "cohesive_energy_eV_per_atom": 4.44, "band_gap_eV": 1.72, "gap_is_direct": true, "least_direct_gap_eV": 1.72, "density_g_per_cm3": 4.62, "volume_Å3_per_atom": 32.45, "magnetic_order": "none", "formation_energy_with_spin_orbit_eV_per_atom": -1.6, "band_gap_with_spin_orbit_eV": 1.68, "least_direct_gap_with_spin_orbit_eV": 1.68, "dimensions_of_bonding": 3, "is_polar": false, "nearest_neighbours_Å": {"Hf–S": 2.5, "Hf–Te": 2.7, "Rb–S": 3.36}, "neighbours": {"Rb": "4 S (2 at 3.36 and 2 at 3.48 Å), 4 Te (1 at 3.73, 2 at 3.95 and 1 at 4.32 Å), 3 Rb (1 at 3.99 and 2 at 4.14 Å) and 2 Hf at 4.14 and 4.21 Å", "Hf": "4 S at 2.50 Å and 1 Te at 2.70 Å [HfS₄Te square pyramid]", "Te": "1 Hf at 2.70 Å and 8 Rb (2 at 3.73, 4 at 3.95 and 2 at 4.32 Å)", "S": "2 Hf at 2.50 Å (94° apart) and 4 Rb (2 at 3.36 and 2 at 3.48 Å)"}, "shortest_distances_of_other_pairs_Å": {"Hf–Hf": 3.66}, "lowest_mixture_of_other_formulas": [{"formula": "Rb2HfS3", "space_group": "Pnma", "share_of_atoms": 0.4, "formation_energy_eV_per_atom": -1.735, "structure_is_from": "Alexandria"}, {"formula": "Rb4HfTe4", "space_group": "P4_2/nmc", "share_of_atoms": 0.3, "formation_energy_eV_per_atom": -1.214, "structure_is_from": "Alexandria"}, {"formula": "RbHf2S4", "space_group": "Pmmn", "share_of_atoms": 0.233, "formation_energy_eV_per_atom": -1.832, "structure_is_by_analogy": true}, {"formula": "Rb2Te2", "space_group": "Pbam", "share_of_atoms": 0.067, "formation_energy_eV_per_atom": -1.033, "structure_is_from": "the Materials Project"}], "energy_above_that_mixture_meV_per_atom": -48}, "structure": {"cell": {"a": 11.993, "b": 9.563, "c": 6.79}, "sites": [["Rb", "8g", 0.1664, 0.1834, 0.25], ["Hf", "4c", 0, 0.5712, 0.25], ["Te", "4c", 0, 0.8534, 0.25], ["S", "8e", 0.3585, 0, 0]], "relaxed_in": "r²SCAN+rVV10", "before_relaxation": {"source": "a guess, made by putting other elements into another crystal's structure, and relaxing or resizing it with learned potentials", "space_group": "Cmcm", "cell": {"a": 12.189, "b": 9.561, "c": 6.834}, "sites": [["Rb", "8g", 0.1684, 0.1828, 0.25], ["Hf", "4c", 0, 0.5705, 0.25], ["Te", "4c", 0, 0.8528, 0.25], ["S", "8e", 0.3606, 0, 0]]}}, "notes_on_the_results": {"notes": ["Through its 1 Te and 4 S, Hf shares edges with 2 Hf. That count leaves out Rb.", "The relaxed crystal is itself among the listed phases, one built by analogy with a form of Rb₂TiTeS₂.", "No moments survive from a start with parallel spins.", "The band gap is direct, at the zone-boundary point k = (1, 0, 0). Here k is in the reciprocal axes of the conventional cell."], "on_the_method": {"known_error": "On compounds with a large volume per atom in our tests, it missed measured formation enthalpies by 0.06 eV per atom and volumes by 1.7% on average. Its competing phases and elements may have used any of our builds. Put on one zero, their energies agreed within 0.13 meV per atom in nine of ten, but about one magnetic run in fifty ended in another state."}}, "run_times": {"relaxation_and_ground_state": ["The learned potential PET-MAD, first guess at the structure, which DFT may not use (12 atoms): 9 s on 4 vCPUs (AMD EPYC).", "r²SCAN+rVV10 single point, 3 runs (12 atoms): from 15 s (3×3×3 k-mesh) to 26 s (96 k-points) on 4 vCPUs (Intel Xeon), summing to 64 s.", "r²SCAN+rVV10 relaxation (12 atoms, 24 k-points, 5 steps): 26 s on 4 vCPUs (Intel Xeon).", "r²SCAN+rVV10 single point with band energies (12 atoms, 24 k-points, bands at 56 k-points): 17 s on 16 vCPUs (Intel Xeon).", "r²SCAN+rVV10 single point with band energies (12 atoms, 24 k-points, bands at 4 k-points): 14 s on 4 vCPUs (Intel Xeon).", "r²SCAN+rVV10+SOC single point with band energies (12 atoms, 3×3×3 k-mesh, bands at 10 k-points): 14 s on 16 vCPUs (Intel Xeon).", "Together these used 16 vCPU-minutes."]}}